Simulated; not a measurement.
{"formula": "RhPSe", "space_group": "P2_13", "property": "point defect", "of": {"defect": "Cl on Se's site"}, "method": {"name": "r²SCAN supercell at one k-point, searched from several starting structures in PBEsol, corrected for its size, and set against HSE06's band edges", "program": "VASP 6.6.1, with our DFT code for the band edges and the permittivity, and pydefect 0.10.1 for the correction", "known_error": "Twenty donors' levels were 0.15 eV from measured ones on average, but the seven deeper than 0.1 eV were 0.4 off and the worst 1.4; formation energies were 0.5 eV off for Schottky and Frenkel pairs, nearly all in halides, and a like calculation of neutral oxygen vacancies was 0.8 eV off."}, "notes": ["Charges from +1 to −1 were calculated, in a supercell of 48 atoms whose images lie 10.1 Å apart. There, at one mean-value k-point, away from Γ, VASP relaxed eleven defect structures with PBEsol, and then, with r²SCAN, the best at each charge that the defect held. A relaxation stops, often at its first step in the second functional, once it is predicted to gain under 4 meV more in the first or 8 meV in the second, and that gain is counted. One that runs out of steps may have up to 50 meV left. The size correction (after Kumagai and Oba) uses a static permittivity of 20.", "Cl₂ is taken as no richer than at 1000 K and 1 bar, and all else is at 0 K.", "Only the nearest neighbours are listed, so longer bonds may be left out.", "The remaining notes are on the crystal's structure and ground state.", "A real form can lie above another if it is made at high pressure or temperature. DFT can also misrank two forms, as r²SCAN puts rutile above anatase, and hcp Co above bcc.", "The gap in r²SCAN is typically 20 to 30% too narrow, by our tests."], "caution": "Some of these results are doubtful; see the notes after them.", "structure": {"cell": {"a": 5.826}, "sites": [["Rh", "4a", 0.0138, 0.0138, 0.0138], ["P", "4a", 0.6135, 0.6135, 0.6135], ["Se", "4a", 0.3847, 0.3847, 0.3847]], "relaxed_in": "r²SCAN", "starting_structure": "a calculated one from the Materials Project"}, "values": {"host_band_gap_eV": 1.85, "stable_charges": [1, 0], "further_charges_may_be_stable": true, "transition_levels": [{"charges": "+1/0", "above_valence_band_eV": 1.65, "below_conduction_band_eV": 0.2}], "formation_energy_with_fermi_level_at_valence_band_top_eV": {"+1": 0.39, "0": 2.04}, "formation_energy_with_fermi_level_in_mid_gap_eV": 1.31, "growth_for_these_energies": {"favours_the_defect": "most", "chemical_potentials_from_elements_at_0_K_eV": {"Cl": -1.2, "Se": -0.63}, "in_equilibrium_with": ["Cl₂ gas at 1000 K and 1 bar", "solid RhP₂ from the Materials Project", "solid Rh₂P from the Materials Project"]}, "unpaired_electrons": {"+1": 0, "0": 1}}, "ground_state": {"method": "r²SCAN", "program": "our DFT code", "energy_above_hull_meV_per_atom": 20, "magnetic_order": "none"}, "notes_on_the_results": {"notes": ["Aligned by the mean electrostatic potential, HSE06's valence-band top lies 0.29 eV below r²SCAN's, and its conduction-band bottom 0.18 eV above r²SCAN's, whose gap is 1.38 eV with the supercell's settings. Unless it is said below, a deep level stays put while those edges move, so its depth changes by that edge's shift.", "At a charge of 0 the electron has a wide orbital made of the band's own states, so that electron's energy is counted from the conduction-band bottom, and moves with it from r²SCAN to HSE06.", "At a charge of +1, it has 1 P at 2.40 Å and 3 Rh at 2.53 Å, where Se had 1 P at 2.31 Å and 3 Rh at 2.51 Å. At a charge of 0, with one unpaired electron and 47% of the atoms' spin on one P, three Rh and one Cl, it has 3 Rh at 2.51 Å and 1 P at 2.55 Å, where Se had 1 P at 2.31 Å and 3 Rh at 2.51 Å.", "The following capture's numbers are only for information, and aren't settled, since a carrier has a wide orbital, which so small a cell confines. At a charge of 0 the defect can capture a hole from the valence-band top, which frees 1.65 eV. The atoms then move, by 1.0 amu^½ Å in mass-weighted distance, and give 0.10 eV to phonons, so the emission peaks at 1.55 eV. By the forces that set off that motion, the phonons' mean energy is 29 meV, and so the Huang–Rhys factor is 3.4. That makes the band 0.13 eV wide at half its height in the cold, and 0.18 eV at 300 K. The two states' parabolas cross 6.1 eV up, which is the classical barrier to capture without light. Any error in HSE06's gap passes into these energies.", "This method has missed carriers that trap themselves on low-spin Co in its oxides, so it may miss one on Rh here, and a level near a band edge may in truth be deeper. At a charge of −1 the extra electrons spread widely from each of the search's usual starting structures that settled in PBEsol, whose conduction band lies too low. So four distorted starting structures were relaxed again at a k-point where that band lies 0.13 eV higher. None gave a settled structure with those electrons localised in the gap. A DX centre isn't ruled out.", "These further numbers aren't settled. A state at a charge of −1 isn't counted, since a carrier is too loosely held for this method to be trusted on its energy. If it is counted, then by r²SCAN's own states, at +1, 0 and −1, (0/−1) lies 0.01 eV below the conduction-band bottom. A carrier in a wide orbital is counted from its band edge there, and moves with it from r²SCAN to HSE06. The energy of so spread an electron depends on the cell. At its one k-point, the perfect crystal's lowest empty level lies 0.02 eV above the conduction-band bottom.", "The remaining notes are on the crystal's structure and ground state.", "The crystal lies 20 meV per atom above another structure of this formula, one from Alexandria in space group Pca2_1."]}, "run_times": {"this_property": ["Our DFT code, r²SCAN single point (12 atoms, 54 k-points): 7 s on 4 vCPUs (AMD EPYC).", "Our DFT code, HSE06 single point with band energies (12 atoms, 5×5×5 k-mesh, bands at 3 k-points): 1.7 min on 16 vCPUs (AMD EPYC).", "Our DFT code, r²SCAN single point with band energies (12 atoms, 5×5×5 k-mesh, bands at 4 k-points): 11 s on 4 vCPUs (AMD EPYC).", "Our DFT code, r²SCAN DFPT Γ-point phonons, permittivity and Born charges with their ground state (12 atoms, 5×5×5 k-mesh, further k-points of its own for the field's response): 39 s on 16 vCPUs (AMD EPYC).", "pydefect, finite-size charge corrections, 12 runs: 2 to 4 s each on 4 vCPUs, summing to 26 s.", "Its runs, timed or not, include those on the perfect crystal, and any on an element, but not those behind its hull of competing phases."]}}